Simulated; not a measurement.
{"formula": "Ga2TeS2", "space_group": "Cc", "property": "point defect", "of": {"defect": "Te on Ga's site", "site": ["Ga", "4a", 0, 0.0707, 0]}, "method": {"name": "HSE06 supercell at one k-point, with the atoms held where r²SCAN+rVV10 left them after a search in PBEsol, and corrected for its size", "program": "VASP 6.6.1, with our DFT code for the band gap and the permittivities, and pydefect 0.10.1 for the correction", "known_error": "This sort of defect wasn't checked systematically, but donors' levels deeper than 0.1 eV were 0.3 eV from measured ones on average, and anion vacancies' 0.5 eV; it binds localised holes less deeply than our study in r²SCAN, by up to 2 eV in the widest gaps."}, "notes": ["Charges from +3 to −3 were calculated, in a supercell of 50 atoms whose images lie 10.5 Å apart. There, at one mean-value k-point, away from Γ, VASP relaxed 31 defect structures with PBEsol, and then, with r²SCAN+rVV10, the best at each charge that the defect held. A relaxation stops, often at its first step in the second functional, once it is predicted to gain under 4 meV more in the first or 8 meV in the second, and that gain is counted. One that runs out of steps may have up to 50 meV left. The size correction (after Kumagai and Oba) uses a static permittivity of 9.4 to 14.1 by axis. Of two sites it is on the one that is lowest at a charge of +3, by 0.83 eV in PBEsol. Its other charges were started only there, and on another site its levels may differ.", "Only the nearest neighbours are listed, so longer bonds may be left out.", "The remaining notes are on the crystal's structure and ground state.", "The gap in r²SCAN+rVV10 is typically 20 to 30% too narrow, by our tests.", "With spin–orbit coupling a gap in r²SCAN+rVV10 is usually too narrow, so it needn't be nearer the real one than the gap without."], "caution": "Some of these results are doubtful; see the notes after them.", "structure": {"cell": {"a": 11.956, "b": 6.483, "c": 7.385, "beta": 119.77}, "sites": [["Ga", "4a", 0, 0.0707, 0], ["Ga", "4a", 0.1481, 0.4065, 0.4809], ["Te", "4a", 0.3529, 0.3598, 0.0979], ["S", "4a", 0.0313, 0.4126, 0.1149], ["S", "4a", 0.1877, 0.0886, 0.6061]], "relaxed_in": "r²SCAN+rVV10", "starting_structure": "a calculated one from the Open Quantum Materials Database"}, "values": {"host_band_gap_eV": 2.53, "stable_charges": [3, 2, 1, -1, -2, -3], "further_charges_may_be_stable": true, "transition_levels": [{"charges": "+3/+2", "above_valence_band_eV": 0.05, "below_conduction_band_eV": 2.48}, {"charges": "+2/+1", "above_valence_band_eV": 0.08, "below_conduction_band_eV": 2.45}, {"charges": "+1/-1", "above_valence_band_eV": 1.26, "below_conduction_band_eV": 1.27}, {"charges": "-1/-2", "above_valence_band_eV": 2.14, "below_conduction_band_eV": 0.39}, {"charges": "-2/-3", "above_valence_band_eV": 2.39, "below_conduction_band_eV": 0.14}]}, "ground_state": {"method": "r²SCAN+rVV10", "program": "our DFT code", "energy_above_hull_meV_per_atom": 58, "magnetic_order": "none"}, "notes_on_the_results": {"notes": ["VASP then ran HSE06 on eight of the defect's structures and on the perfect cell, with the atoms held. Those are the states that were stable in r²SCAN or might become so, and the hybrid hasn't tested any other charge. The valence-band top is the perfect cell's highest level, moved by r²SCAN's step from its k-point to the true top, and the gap of 2.5 eV is HSE06's by our DFT code. These values leave out spin–orbit coupling, which narrows the ground state's gap by 0.11 eV.", "As the Fermi level rises through the gap, the defect's charge goes from +3 to +2, then +1, then −1, then −2, then −3. (+3/+2) lies 0.05 eV above the valence-band top and 2.48 eV below the conduction-band bottom. (+2/+1) lies 0.08 eV above the valence-band top and 2.45 eV below the conduction-band bottom. (+1/−1) lies 1.26 eV above the valence-band top and 1.27 eV below the conduction-band bottom. It takes more than one electron at once, but there the charge 0 lies 0.02 eV higher, so near that a negative U isn't shown. (−1/−2) lies 2.14 eV above the valence-band top and 0.39 eV below the conduction-band bottom. (−2/−3) lies 2.39 eV above the valence-band top and 0.14 eV below the conduction-band bottom.", "Counting from the valence-band top, the study from r²SCAN+rVV10's energies, in the same gap, has (+3/+1) at 0.02 eV; (+1/0) at 1.17 eV; (0/−1) at 1.28 eV; (−1/−2) at 2.02 eV; (−2/−3) at 2.36 eV. That study's energy at a charge of 0 isn't plain r²SCAN's, whose self-interaction tends to spread a carrier. The trapped hole's energy is taken from its orbital, as calculated in the same structure without that carrier.", "At a charge of +3, it has 2 S at 2.38 to 2.48 Å and 2 Te at 2.95 to 3.04 Å, where Ga had 2 S at 2.23 to 2.34 Å and 2 Te at 2.60 to 2.63 Å, and one S and one Te have formed a bond of 2.74 Å. At a charge of +2, with one unpaired electron and 67% of the atoms' spin on one S and two Te, it has 2 S at 2.41 to 2.76 Å and 2 Te at 2.93 Å, where Ga had 2 S at 2.23 to 2.34 Å and 2 Te at 2.60 to 2.63 Å, and lies 0.4 Å off the site. At a charge of +1, it has 3 S at 2.43 to 2.95 Å and 2 Te at 2.97 Å, where Ga had 2 S at 2.23 to 2.34 Å and 2 Te at 2.60 to 2.63 Å, and lies 0.4 Å off the site. At a charge of −1, it has 1 S at 2.52 Å, 2 Te at 2.90 to 2.98 Å and 1 Ga at 2.98 Å, where Ga had 2 S at 2.23 to 2.34 Å and 2 Te at 2.60 to 2.63 Å (of which 1 S is now 3.35 Å away), and lies 0.8 Å off the site, and one S atom has moved 0.8 Å away from the defect's site. At a charge of −2, with one unpaired electron and 59% of the atoms' spin on two Te, it has 1 S at 2.46 Å, 1 Ga at 2.66 Å and 2 Te at 3.16 to 3.22 Å, where Ga had 2 S at 2.23 to 2.34 Å and 2 Te at 2.60 to 2.63 Å (of which 1 S is now 3.30 Å away), and lies 1.1 Å off the site, and one S atom has moved 1.3 Å away from the defect's site.", "With self-interaction taken out, the study in r²SCAN traps a hole 1.28 eV from the valence-band top, at a charge of 0. Methods can differ by half an eV or more on such a carrier, even on one structure.", "That near the valence-band top, and at so high a charge, (+3/+2) and (+2/+1) may not lie in the gap at all, given the error of the correction for the cell's size. That near the conduction-band bottom, and at so high a charge, (−2/−3) may not lie in the gap at all, given the error of the correction for the cell's size.", "The charge +2 is stable by only 0.01 eV, which is within this method's error, so it may not be stable at all. HSE06 often makes so wide a gap too narrow, by a few tenths of an eV or, in the widest, by over 2 eV, so levels may lie further from one edge or both than is given, and one just inside the true gap may be missed.", "The remaining notes are on the crystal's structure and ground state.", "The crystal lies 58 meV per atom above another structure of this formula, one from the Materials Project in space group I4_1md."]}, "run_times": {"this_property": ["Our DFT code, r²SCAN single point, 2 runs (10 atoms): 8 s (36 k-points) and 23 s (180 k-points) on 4 vCPUs (AMD EPYC).", "Our DFT code, r²SCAN single point with band energies (10 atoms, 36 k-points, bands at 90 k-points): 10 s on 16 vCPUs (AMD EPYC).", "Our DFT code, r²SCAN single point with band energies, 3 runs (10 atoms): from 8 s (36 k-points, bands at 5 k-points) to 23 s (100 k-points, bands at 4 k-points) on 4 vCPUs, summing to 42 s.", "Our DFT code, HSE06 single point with band energies (10 atoms, 36 k-points, bands at 1 k-point): 84 s on 16 vCPUs (Intel Xeon).", "Our DFT code, r²SCAN DFPT Γ-point phonons, permittivity and Born charges with their ground state (10 atoms, 60 k-points, further k-points of its own for the field's response): 44 s on 16 vCPUs (AMD EPYC).", "pydefect, finite-size charge corrections, 48 runs: 2 to 4 s each on 4 vCPUs, summing to 1.9 min.", "Its runs, timed or not, include those on the perfect crystal, and the semilocal search for the defect's structures."]}}